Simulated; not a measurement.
{"material": "amorphous Y₀.₈Ti₀.₂O₁.₆ on InAlAs₂", "family": "amorphous insulators on silicon, germanium and other cubic channels", "design": {"channel": "InAlAs2", "host": "Y", "guest": "Ti", "share": 0.2, "nitrogen": 0}, "what": "one periodic stack of amorphous Y₀.₈Ti₀.₂O₁.₆ and InAlAs₂(001), with two interfaces", "formula": "Al24In24Ti11Y44As40O100", "method": "A stack is periodic, with two abrupt interfaces on InAlAs₂(001), and has no native oxide, interlayer, hydrogen or fixed charge. Both of the channel's faces end in Al and In. The insulator has just enough extra anions to take the electrons of the faces' cut bonds. The channel is an unstrained, ordered cell of eight atoms, and not a random alloy. The insulator was melted and quenched between the faces by the learned potential PET-MAD, with every mass set to 25 u, under restraints that keep the channel whole, its back bonds free of anions, the anions apart and the film unpolarised. Then r²SCAN relaxed it for up to about eight steps at one k-point, with the channel's inner planes held, and lined up the two sides by the potentials at their atoms. The insulator's edges are medians over 6 cells of the glass alone, which PET-MAD quenched and r²SCAN relaxed. They are from PBE0 with 1/ε∞ of exact exchange, in one snapshot of PET-MAD's zero-point and 300 K vibrations. The channel's edges are HSE06's at r²SCAN's lattice, with the valence edge raised as spin–orbit coupling raises r²SCAN's. The code is our DFT code, but for the channel's lattice and spin–orbit shift and the glass's ε∞, which are VASP's.", "check_against_measurements": {"summary": "This method failed its check, against internal photoemission from one group on 12 channels and photoemission from seven groups on silicon. Between channels, a change in the insulator's conduction edge over the channel's valence edge was 0.68 eV off (root mean square), where 0.5 was allowed and predicting no change gives 0.70. A change of insulator was 0.69 eV off for electrons, against 0.64, and 0.87 for holes, against 0.92. Without silica, both were about twice as far off as predicting no change. Against internal photoemission, the conduction edges of insulators other than silica lay 0.5 eV too low on silicon, on average, and 0.5 eV too high on germanium. Barriers for holes were 0.7 eV too high on average, and Al₂O₃'s and HfO₂'s on silicon 0.9 to 2.3 eV too high. Nine of the alloy channels weren't compared, SiGe among them. The channel's gap, which the barrier for electrons subtracts, is unchecked, as are the density, the permittivity and the bonds.", "properties": {}}, "caveats": ["The potential feels no long-range field, and it sets where the ions near the interface end up, and so the interface's dipole. Melting eight pairs again in r²SCAN moved their mean barriers by up to 0.7 eV, and the standard errors leave that out.", "A stack has a gap if r²SCAN gives it over 0.3 eV at its one k-point. The others are averaged in, and the mean is unsound if they are the majority.", "By our own rule, a cell is partly crystallised if its cations' strongest Bragg peak is over half a perfect crystal's. Glassy ones have 0.15 to 0.4 of it, and some lie between.", "The hybrid's gaps of these glasses can miss those of real films by about 2 eV either way. Silica's is 9.9 eV against a measured 8.9 (Afanas'ev and Stesmans, 2000)."], "this_stack": {"electron_barrier_ev": 1.678, "hole_barrier_ev": 2.47, "r2scan_gap_at_one_k_point_ev": 1.732}, "mean_of_all_stacks": {"electron_barrier_ev": 1.624, "hole_barrier_ev": 2.523, "percent_with_a_gap": 100.0}, "partly_crystallised": false, "strongest_bragg_peak_of_the_cations": 0.223, "mean_atom_of_the_channel_faces": {"bonds_to_insulator_anions": 2.125, "bonds_to_insulator_cations": 0.062, "bonds_along_the_face": 0.0, "share_with_under_four_bonds": 0.0}, "largest_force_left_ev_angstrom": 0.124, "quench_ps": 13.8, "structure_from_learned_potential": {"lattice_angstrom": [[11.771, 0.0, 0.0], [0.0, 11.771, 0.0], [0.0, 0.0, 32.443]], "sites_fractional": [["Al", 0.9983, 0.0184, 0.4445], ["In", 0.2715, 0.2783, 0.4617], ["Al", 0.0226, 0.5215, 0.4597], ["In", 0.268, 0.7971, 0.4607], ["Al", 0.4988, 0.996, 0.4555], ["In", 0.714, 0.2296, 0.4473], ["Al", 0.4907, 0.4933, 0.4535], ["In", 0.7182, 0.6815, 0.4616], ["As", 0.1191, 0.3786, 0.4122], ["As", 0.3837, 0.1295, 0.4118], ["As", 0.1167, 0.8779, 0.4068], ["As", 0.3779, 0.636, 0.4136], ["As", 0.606, 0.3789, 0.4049], ["As", 0.8777, 0.1401, 0.4022], ["As", 0.6215, 0.8608, 0.4152], ["As", 0.8894, 0.625, 0.4111], ["Al", 0.006, 0.2593, 0.3622], ["In", 0.253, 0.0049, 0.3631], ["Al", 0.9995, 0.7511, 0.3632], ["In", 0.2512, 0.5057, 0.365], ["Al", 0.4948, 0.2459, 0.3621], ["In", 0.7464, 0.9916, 0.364], ["Al", 0.4996, 0.7497, 0.3656], ["In", 0.7557, 0.5023, 0.3629], ["As", 0.1142, 0.125, 0.3175], ["As", 0.3858, 0.375, 0.3175], ["As", 0.1142, 0.625, 0.3175], ["As", 0.3858, 0.875, 0.3175], ["As", 0.6142, 0.125, 0.3175], ["As", 0.8858, 0.375, 0.3175], ["As", 0.6142, 0.625, 0.3175], ["As", 0.8858, 0.875, 0.3175], ["Al", 0.0, 0.0, 0.2721], ["In", 0.25, 0.25, 0.2721], ["Al", 0.0, 0.5, 0.2721], ["In", 0.25, 0.75, 0.2721], ["Al", 0.5, 0.0, 0.2721], ["In", 0.75, 0.25, 0.2721], ["Al", 0.5, 0.5, 0.2721], ["In", 0.75, 0.75, 0.2721], ["As", 0.1142, 0.375, 0.2268], ["As", 0.3858, 0.125, 0.2268], ["As", 0.1142, 0.875, 0.2268], ["As", 0.3858, 0.625, 0.2268], ["As", 0.6142, 0.375, 0.2268], ["As", 0.8858, 0.125, 0.2268], ["As", 0.6142, 0.875, 0.2268], ["As", 0.8858, 0.625, 0.2268], ["Al", 0.0, 0.25, 0.1814], ["In", 0.25, 0.0, 0.1814], ["Al", 0.0, 0.75, 0.1814], ["In", 0.25, 0.5, 0.1814], ["Al", 0.5, 0.25, 0.1814], ["In", 0.75, 0.0, 0.1814], ["Al", 0.5, 0.75, 0.1814], ["In", 0.75, 0.5, 0.1814], ["As", 0.1142, 0.125, 0.1361], ["As", 0.3858, 0.375, 0.1361], ["As", 0.1142, 0.625, 0.1361], ["As", 0.3858, 0.875, 0.1361], ["As", 0.6142, 0.125, 0.1361], ["As", 0.8858, 0.375, 0.1361], ["As", 0.6142, 0.625, 0.1361], ["As", 0.8858, 0.875, 0.1361], ["Al", 0.0053, 0.9975, 0.0902], ["In", 0.2539, 0.2485, 0.0896], ["Al", 0.9992, 0.5004, 0.0914], ["In", 0.2451, 0.7581, 0.0875], ["Al", 0.5023, 0.9975, 0.0878], ["In", 0.7514, 0.2464, 0.0911], ["Al", 0.4914, 0.506, 0.0917], ["In", 0.7543, 0.7477, 0.0892], ["As", 0.12, 0.3849, 0.0474], ["As", 0.3822, 0.1183, 0.041], ["As", 0.1042, 0.8768, 0.0413], ["As", 0.3804, 0.6242, 0.0432], ["As", 0.6084, 0.3756, 0.0509], ["As", 0.8864, 0.1201, 0.043], ["As", 0.629, 0.8748, 0.0384], ["As", 0.8872, 0.6172, 0.0429], ["Al", 0.013, 0.2521, 0.005], ["In", 0.2111, 0.0298, 0.9955], ["Al", 0.9956, 0.7056, 0.984], ["In", 0.2266, 0.5181, 0.9925], ["Al", 0.5092, 0.2494, 0.0039], ["In", 0.8138, 0.9513, 0.995], ["Al", 0.5203, 0.7272, 0.9983], ["In", 0.7283, 0.5052, 0.0034], ["Y", 0.755, 0.2528, 0.5703], ["O", 0.9322, 0.3472, 0.5687], ["Y", 0.0509, 0.3548, 0.7217], ["O", 0.4665, 0.7201, 0.6725], ["O", 0.4324, 0.542, 0.7197], ["Ti", 0.3044, 0.0566, 0.8887], ["O", 0.9319, 0.3131, 0.9646], ["O", 0.9191, 0.0701, 0.6457], ["Ti", 0.442, 0.5001, 0.8335], ["Y", 0.5136, 0.7013, 0.7425], ["O", 0.6341, 0.9028, 0.5418], ["Y", 0.787, 0.8207, 0.7766], ["O", 0.2727, 0.9536, 0.8491], ["Y", 0.7759, 0.2157, 0.9439], ["Y", 0.6161, 0.6556, 0.6393], ["O", 0.8509, 0.4394, 0.7847], ["O", 0.5537, 0.1672, 0.584], ["O", 0.2441, 0.6974, 0.6157], ["Ti", 0.2498, 0.3052, 0.5609], ["O", 0.9561, 0.8746, 0.864], ["O", 0.1013, 0.6244, 0.4862], ["O", 0.4428, 0.8829, 0.7442], ["O", 0.9139, 0.9017, 0.7354], ["O", 0.9011, 0.8653, 0.6176], ["O", 0.2922, 0.1362, 0.7725], ["Y", 0.7622, 0.0077, 0.5088], ["Y", 0.2727, 0.2644, 0.8233], ["O", 0.7179, 0.367, 0.7177], ["O", 0.9273, 0.1016, 0.8097], ["Y", 0.1023, 0.0985, 0.6489], ["O", 0.1433, 0.9272, 0.7753], ["O", 0.3958, 0.3508, 0.5712], ["O", 0.7555, 0.4039, 0.8632], ["O", 0.2042, 0.1742, 0.8841], ["Y", 0.5796, 0.9942, 0.6079], ["O", 0.5977, 0.613, 0.9778], ["O", 0.1431, 0.679, 0.9768], ["O", 0.5907, 0.0986, 0.48], ["Ti", 0.5083, 0.2225, 0.9197], ["O", 0.1641, 0.3325, 0.513], ["Ti", 0.8942, 0.5954, 0.6583], ["O", 0.9797, 0.7159, 0.6741], ["O", 0.4112, 0.6117, 0.7986], ["O", 0.9034, 0.2067, 0.8892], ["O", 0.4981, 0.51, 0.623], ["O", 0.7178, 0.4146, 0.947], ["O", 0.4022, 0.1379, 0.8496], ["Y", 0.9881, 0.5698, 0.8082], ["Y", 0.9232, 0.2882, 0.8217], ["Y", 0.3993, 0.0093, 0.7977], ["O", 0.4701, 0.2965, 0.6886], ["Y", 0.513, 0.5223, 0.55], ["O", 0.6473, 0.559, 0.7538], ["Y", 0.0745, 0.2658, 0.918], ["O", 0.7984, 0.2008, 0.5028], ["Y", 0.5059, 0.496, 0.9347], ["O", 0.0005, 0.2886, 0.654], ["Y", 0.1612, 0.0419, 0.5345], ["Y", 0.8506, 0.0295, 0.8636], ["Y", 0.1862, 0.5333, 0.8938], ["O", 0.1687, 0.2222, 0.5986], ["Y", 0.0975, 0.8004, 0.7293], ["O", 0.8229, 0.6848, 0.5154], ["O", 0.5921, 0.6811, 0.5709], ["O", 0.1794, 0.4415, 0.5845], ["O", 0.7441, 0.9658, 0.8151], ["Y", 0.5703, 0.9439, 0.93], ["O", 0.7235, 0.2324, 0.8116], ["O", 0.632, 0.735, 0.8124], ["O", 0.7192, 0.0619, 0.6992], ["O", 0.6464, 0.193, 0.8918], ["O", 0.7622, 0.0124, 0.9343], ["Y", 0.7187, 0.5572, 0.8189], ["O", 0.1483, 0.1795, 0.7067], ["O", 0.4494, 0.3257, 0.9617], ["Y", 0.5312, 0.3226, 0.6266], ["O", 0.4112, 0.9012, 0.4833], ["Ti", 0.5711, 0.7548, 0.8632], ["O", 0.6768, 0.8437, 0.6328], ["O", 0.3364, 0.5783, 0.9377], ["O", 0.1574, 0.4175, 0.9433], ["O", 0.365, 0.3697, 0.7747], ["O", 0.0238, 0.4284, 0.8687], ["O", 0.9372, 0.4471, 0.4941], ["O", 0.0291, 0.6904, 0.5631], ["Y", 0.9062, 0.5463, 0.555], ["O", 0.8041, 0.6205, 0.6074], ["O", 0.7696, 0.064, 0.5792], ["O", 0.8533, 0.6138, 0.8636], ["O", 0.3096, 0.1732, 0.526], ["O", 0.677, 0.7941, 0.9013], ["O", 0.4611, 0.8113, 0.959], ["O", 0.4203, 0.386, 0.4821], ["Y", 0.5384, 0.4046, 0.741], ["Y", 0.8183, 0.9091, 0.6765], ["Y", 0.7652, 0.7875, 0.5742], ["O", 0.7545, 0.6078, 0.6855], ["Y", 0.3514, 0.8577, 0.6575], ["O", 0.6636, 0.8433, 0.7255], ["O", 0.9168, 0.8284, 0.9681], ["O", 0.9914, 0.5084, 0.6208], ["Y", 0.3299, 0.5706, 0.6632], ["O", 0.891, 0.9047, 0.5432], ["O", 0.8492, 0.6508, 0.7756], ["Y", 0.1278, 0.8394, 0.8358], ["O", 0.3019, 0.4512, 0.8504], ["O", 0.9235, 0.4833, 0.6999], ["Y", 0.2015, 0.6124, 0.554], ["O", 0.0991, 0.2538, 0.7989], ["O", 0.5042, 0.3558, 0.8844], ["O", 0.2259, 0.4226, 0.7], ["O", 0.5866, 0.5745, 0.483], ["O", 0.1073, 0.1664, 0.9763], ["Ti", 0.6446, 0.3099, 0.8496], ["O", 0.4203, 0.9001, 0.5951], ["O", 0.0958, 0.4692, 0.771], ["O", 0.1846, 0.7176, 0.8851], ["O", 0.8967, 0.9304, 0.4667], ["O", 0.2405, 0.6831, 0.7101], ["O", 0.9855, 0.1211, 0.5521], ["Y", 0.0761, 0.0961, 0.7648], ["O", 0.0804, 0.1075, 0.4762], ["Y", 0.9924, 0.7873, 0.502], ["O", 0.5709, 0.4199, 0.8124], ["O", 0.1682, 0.8633, 0.5112], ["O", 0.5264, 0.5944, 0.8723], ["O", 0.9146, 0.2125, 0.7377], ["Y", 0.7632, 0.0995, 0.7684], ["O", 0.1665, 0.9115, 0.6719], ["Y", 0.4689, 0.8051, 0.5419], ["O", 0.559, 0.0711, 0.7613], ["Ti", 0.0429, 0.3669, 0.6089], ["Y", 0.8771, 0.4728, 0.9116], ["Ti", 0.5612, 0.9702, 0.7192], ["O", 0.6216, 0.3655, 0.547], ["O", 0.4848, 0.9962, 0.6702], ["O", 0.3713, 0.6432, 0.5327], ["Ti", 0.7882, 0.4965, 0.7325], ["O", 0.6017, 0.1784, 0.9694], ["O", 0.4395, 0.0834, 0.9248], ["Y", 0.8639, 0.762, 0.9053], ["Y", 0.2565, 0.5463, 0.7575], ["Ti", 0.922, 0.0094, 0.5872], ["O", 0.2488, 0.9624, 0.9356], ["Y", 0.4927, 0.2338, 0.5258], ["Y", 0.9851, 0.2631, 0.5047], ["O", 0.0946, 0.9731, 0.5938], ["O", 0.9361, 0.6206, 0.9432], ["Y", 0.3142, 0.26, 0.7204], ["O", 0.7148, 0.3001, 0.6319], ["Y", 0.0787, 0.7973, 0.6207], ["Y", 0.2755, 0.7715, 0.9399], ["O", 0.1135, 0.6982, 0.7912], ["O", 0.4886, 0.8787, 0.87], ["Y", 0.8195, 0.2199, 0.6783]]}, "structure_after_r2scan": {"lattice_angstrom": [[11.771, 0.0, 0.0], [0.0, 11.771, 0.0], [0.0, 0.0, 32.443]], "sites_fractional": [["Al", 0.9951, 0.0141, 0.4445], ["In", 0.2736, 0.2909, 0.4569], ["Al", 0.0191, 0.5196, 0.4603], ["In", 0.2747, 0.7996, 0.4614], ["Al", 0.5014, 0.9972, 0.4557], ["In", 0.7138, 0.2275, 0.4491], ["Al", 0.4946, 0.4925, 0.4545], ["In", 0.7218, 0.6802, 0.4634], ["As", 0.1167, 0.3832, 0.4106], ["As", 0.3832, 0.1307, 0.4125], ["As", 0.1184, 0.8748, 0.4079], ["As", 0.3801, 0.6364, 0.4147], ["As", 0.6086, 0.3772, 0.406], ["As", 0.8766, 0.1403, 0.403], ["As", 0.6226, 0.8596, 0.4158], ["As", 0.8884, 0.6254, 0.4116], ["Al", 0.0046, 0.2582, 0.3622], ["In", 0.2523, 0.0043, 0.3635], ["Al", 0.9997, 0.7509, 0.3635], ["In", 0.2535, 0.5086, 0.3646], ["Al", 0.496, 0.2465, 0.3625], ["In", 0.7462, 0.991, 0.3645], ["Al", 0.5002, 0.7501, 0.3658], ["In", 0.7559, 0.5018, 0.3633], ["As", 0.1142, 0.125, 0.3175], ["As", 0.3858, 0.375, 0.3175], ["As", 0.1142, 0.625, 0.3175], ["As", 0.3858, 0.875, 0.3175], ["As", 0.6142, 0.125, 0.3175], ["As", 0.8858, 0.375, 0.3175], ["As", 0.6142, 0.625, 0.3175], ["As", 0.8858, 0.875, 0.3175], ["Al", 0.0, 0.0, 0.2721], ["In", 0.25, 0.25, 0.2721], ["Al", 0.0, 0.5, 0.2721], ["In", 0.25, 0.75, 0.2721], ["Al", 0.5, 0.0, 0.2721], ["In", 0.75, 0.25, 0.2721], ["Al", 0.5, 0.5, 0.2721], ["In", 0.75, 0.75, 0.2721], ["As", 0.1142, 0.375, 0.2268], ["As", 0.3858, 0.125, 0.2268], ["As", 0.1142, 0.875, 0.2268], ["As", 0.3858, 0.625, 0.2268], ["As", 0.6142, 0.375, 0.2268], ["As", 0.8858, 0.125, 0.2268], ["As", 0.6142, 0.875, 0.2268], ["As", 0.8858, 0.625, 0.2268], ["Al", 0.0, 0.25, 0.1814], ["In", 0.25, 0.0, 0.1814], ["Al", 0.0, 0.75, 0.1814], ["In", 0.25, 0.5, 0.1814], ["Al", 0.5, 0.25, 0.1814], ["In", 0.75, 0.0, 0.1814], ["Al", 0.5, 0.75, 0.1814], ["In", 0.75, 0.5, 0.1814], ["As", 0.1142, 0.125, 0.1361], ["As", 0.3858, 0.375, 0.1361], ["As", 0.1142, 0.625, 0.1361], ["As", 0.3858, 0.875, 0.1361], ["As", 0.6142, 0.125, 0.1361], ["As", 0.8858, 0.375, 0.1361], ["As", 0.6142, 0.625, 0.1361], ["As", 0.8858, 0.875, 0.1361], ["Al", 0.0054, 0.9957, 0.0906], ["In", 0.2558, 0.2469, 0.0895], ["Al", 0.9999, 0.4988, 0.0914], ["In", 0.2478, 0.755, 0.0882], ["Al", 0.5037, 0.9958, 0.0868], ["In", 0.7485, 0.2483, 0.0902], ["Al", 0.4949, 0.5014, 0.09], ["In", 0.7553, 0.7464, 0.0889], ["As", 0.1196, 0.3812, 0.0478], ["As", 0.3816, 0.116, 0.04], ["As", 0.1017, 0.8688, 0.0424], ["As", 0.3831, 0.6246, 0.0427], ["As", 0.5999, 0.3635, 0.0468], ["As", 0.8854, 0.117, 0.045], ["As", 0.6314, 0.8721, 0.0378], ["As", 0.8862, 0.6131, 0.0429], ["Al", 0.0081, 0.2478, 0.0066], ["In", 0.2052, 0.0269, 0.999], ["Al", 0.9967, 0.7037, 0.9848], ["In", 0.2296, 0.5143, 0.9941], ["Al", 0.5163, 0.224, 0.9958], ["In", 0.8148, 0.9538, 0.9942], ["Al", 0.524, 0.7257, 0.9965], ["In", 0.7249, 0.5006, 0.0038], ["Y", 0.7536, 0.2551, 0.5713], ["O", 0.9311, 0.3491, 0.571], ["Y", 0.0573, 0.3566, 0.7237], ["O", 0.4731, 0.7222, 0.6746], ["O", 0.4384, 0.544, 0.7215], ["Ti", 0.2974, 0.0494, 0.8957], ["O", 0.9282, 0.3085, 0.9658], ["O", 0.9251, 0.0731, 0.6475], ["Ti", 0.4415, 0.4886, 0.8301], ["Y", 0.5173, 0.7043, 0.745], ["O", 0.6407, 0.9029, 0.5439], ["Y", 0.7924, 0.8196, 0.7778], ["O", 0.2797, 0.9604, 0.8514], ["Y", 0.7698, 0.2144, 0.9427], ["Y", 0.6231, 0.658, 0.6406], ["O", 0.8577, 0.4417, 0.786], ["O", 0.5568, 0.1675, 0.5855], ["O", 0.2511, 0.7012, 0.6178], ["Ti", 0.2502, 0.3054, 0.5616], ["O", 0.9658, 0.8694, 0.8649], ["O", 0.0946, 0.6197, 0.4894], ["O", 0.4527, 0.888, 0.7502], ["O", 0.9149, 0.9106, 0.7376], ["O", 0.9075, 0.8697, 0.6189], ["O", 0.3085, 0.1403, 0.7778], ["Y", 0.7658, 0.007, 0.5102], ["Y", 0.2723, 0.2681, 0.8269], ["O", 0.7288, 0.3734, 0.7183], ["O", 0.9396, 0.1023, 0.8108], ["Y", 0.1075, 0.1055, 0.6504], ["O", 0.1459, 0.9273, 0.7773], ["O", 0.394, 0.3569, 0.5721], ["O", 0.761, 0.4015, 0.8631], ["O", 0.2072, 0.1746, 0.8873], ["Y", 0.5861, 0.9946, 0.61], ["O", 0.5983, 0.6093, 0.9763], ["O", 0.1437, 0.6727, 0.9765], ["O", 0.5917, 0.0995, 0.481], ["Ti", 0.4897, 0.2164, 0.9033], ["O", 0.1721, 0.3128, 0.5105], ["Ti", 0.9043, 0.5993, 0.6596], ["O", 0.9871, 0.7224, 0.6757], ["O", 0.4158, 0.613, 0.7997], ["O", 0.9057, 0.2066, 0.8894], ["O", 0.5018, 0.5117, 0.6252], ["O", 0.7173, 0.4132, 0.946], ["O", 0.4129, 0.1557, 0.8562], ["Y", 0.9934, 0.5711, 0.81], ["Y", 0.9293, 0.2895, 0.823], ["Y", 0.4203, 0.0125, 0.8034], ["O", 0.473, 0.2983, 0.6904], ["Y", 0.5149, 0.5242, 0.5518], ["O", 0.6544, 0.5662, 0.7537], ["Y", 0.074, 0.2651, 0.9204], ["O", 0.8004, 0.1989, 0.5046], ["Y", 0.5133, 0.4897, 0.9316], ["O", 0.0008, 0.2924, 0.6565], ["Y", 0.166, 0.038, 0.5348], ["Y", 0.8644, 0.0269, 0.8645], ["Y", 0.1893, 0.5335, 0.8963], ["O", 0.1693, 0.241, 0.6046], ["Y", 0.1046, 0.8035, 0.7303], ["O", 0.8292, 0.6847, 0.5168], ["O", 0.5981, 0.6814, 0.5727], ["O", 0.1671, 0.4463, 0.5762], ["O", 0.7561, 0.9645, 0.8167], ["Y", 0.5788, 0.9514, 0.9313], ["O", 0.7366, 0.2291, 0.8114], ["O", 0.6404, 0.7364, 0.8136], ["O", 0.7246, 0.0647, 0.7002], ["O", 0.6387, 0.193, 0.8895], ["O", 0.7745, 0.0066, 0.9311], ["Y", 0.7212, 0.559, 0.8202], ["O", 0.1594, 0.1828, 0.7087], ["O", 0.4652, 0.3056, 0.9531], ["Y", 0.5315, 0.3231, 0.6275], ["O", 0.4144, 0.9044, 0.4844], ["Ti", 0.5739, 0.7548, 0.8638], ["O", 0.6841, 0.8439, 0.6341], ["O", 0.3422, 0.5731, 0.9388], ["O", 0.1594, 0.4151, 0.9449], ["O", 0.3792, 0.3788, 0.7811], ["O", 0.0271, 0.426, 0.8702], ["O", 0.9391, 0.4409, 0.4949], ["O", 0.0336, 0.6984, 0.5654], ["Y", 0.9197, 0.5471, 0.5558], ["O", 0.8144, 0.6217, 0.6083], ["O", 0.7748, 0.0661, 0.581], ["O", 0.8574, 0.6133, 0.8642], ["O", 0.3126, 0.1632, 0.5378], ["O", 0.6781, 0.7908, 0.9025], ["O", 0.4651, 0.8122, 0.9577], ["O", 0.4205, 0.3851, 0.4821], ["Y", 0.5507, 0.4093, 0.7402], ["Y", 0.8238, 0.9125, 0.6777], ["Y", 0.7744, 0.7876, 0.5757], ["O", 0.7641, 0.6121, 0.6862], ["Y", 0.3559, 0.8575, 0.6582], ["O", 0.6689, 0.8471, 0.7273], ["O", 0.9185, 0.8273, 0.9691], ["O", 0.0012, 0.5116, 0.623], ["Y", 0.3389, 0.5737, 0.6655], ["O", 0.8991, 0.9094, 0.5443], ["O", 0.8572, 0.6506, 0.7756], ["Y", 0.1372, 0.8386, 0.8372], ["O", 0.3006, 0.4539, 0.8515], ["O", 0.9342, 0.4908, 0.7022], ["Y", 0.2053, 0.6225, 0.554], ["O", 0.1066, 0.2561, 0.7986], ["O", 0.5012, 0.3608, 0.8762], ["O", 0.234, 0.4258, 0.7038], ["O", 0.5893, 0.5727, 0.4847], ["O", 0.1038, 0.1624, 0.978], ["Ti", 0.6524, 0.3106, 0.846], ["O", 0.4289, 0.8997, 0.5969], ["O", 0.1025, 0.4703, 0.7735], ["O", 0.1956, 0.718, 0.8862], ["O", 0.8943, 0.9255, 0.4669], ["O", 0.2487, 0.6888, 0.7119], ["O", 0.9941, 0.1266, 0.5553], ["Y", 0.0832, 0.0964, 0.766], ["O", 0.076, 0.0977, 0.4779], ["Y", 0.9953, 0.7877, 0.5028], ["O", 0.5857, 0.4193, 0.8094], ["O", 0.1765, 0.8546, 0.5134], ["O", 0.5361, 0.5907, 0.8705], ["O", 0.9224, 0.2116, 0.7384], ["Y", 0.779, 0.0946, 0.7686], ["O", 0.1716, 0.9145, 0.6741], ["Y", 0.4762, 0.807, 0.543], ["O", 0.5706, 0.075, 0.7643], ["Ti", 0.0447, 0.3669, 0.61], ["Y", 0.8785, 0.472, 0.9124], ["Ti", 0.5674, 0.973, 0.7221], ["O", 0.6176, 0.3643, 0.5487], ["O", 0.4907, 0.9933, 0.6727], ["O", 0.377, 0.647, 0.5332], ["Ti", 0.7982, 0.5046, 0.7339], ["O", 0.6208, 0.1386, 0.9738], ["O", 0.4353, 0.0749, 0.9266], ["Y", 0.8653, 0.7625, 0.9065], ["Y", 0.2597, 0.5535, 0.7595], ["Ti", 0.927, 0.014, 0.5888], ["O", 0.2378, 0.9574, 0.9379], ["Y", 0.4885, 0.2312, 0.5281], ["Y", 0.9879, 0.2587, 0.5061], ["O", 0.1028, 0.9784, 0.5958], ["O", 0.9369, 0.6203, 0.9437], ["Y", 0.3215, 0.2644, 0.725], ["O", 0.7137, 0.2998, 0.6333], ["Y", 0.0849, 0.8033, 0.6223], ["Y", 0.2802, 0.7654, 0.9424], ["O", 0.1217, 0.6979, 0.7922], ["O", 0.499, 0.8868, 0.8668], ["Y", 0.8237, 0.2247, 0.6796]]}, "definitions": "The barrier for holes is the channel's valence edge less the insulator's, and that for electrons is the insulator's conduction edge less the channel's. By our own rule, the glass's valence edge passes over one filled level for every 20 anions, which in oxides usually puts it 0.2 to 0.7 eV under the highest, and with nitrogen can put it further. Its conduction edge passes over up to as many empty levels that are spread over fewer than ten atoms.", "run_times": ["r²SCAN and HSE06 on the channel's crystal in our DFT code (8 atoms): 322 s on 16 vCPUs (Intel Xeon).", "melt, quench and vibrations of the glass with PET-MAD, 6 runs (104 atoms): 2,164 to 2,673 s each on 4 vCPUs (AMD EPYC).", "r²SCAN relaxation of the glass in our DFT code, 6 runs (104 atoms): 203 to 1,506 s each on 16 vCPUs (AMD EPYC, Intel Xeon).", "levels of the glass in our DFT code, once with HSE06 and twice with dielectric-dependent PBE0, 6 runs (104 atoms): 273 to 730 s each on 16 vCPUs (AMD EPYC, Intel Xeon).", "melt and quench of the insulator on the channel with PET-MAD, 10 runs (243 atoms): 545 to 1,285 s each on 16 vCPUs (AMD EPYC, Intel Xeon).", "r²SCAN relaxation of the stack in our DFT code, 10 runs (243 atoms): 254 to 771 s each on 16 vCPUs (AMD EPYC, Intel Xeon)."]}